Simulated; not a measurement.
{"formula": "SrY2Mg", "space_group": "P4mm", "property": "magnetic ground state among collinear orders", "method": {"name": "r²SCAN", "program": "dft", "known_error": "On metals with no moment on V to Ni or in an f shell in our tests, it told rightly whether a magnet has a net moment or is an antiferromagnet in 4 of 7, gave moments to 7 of 18 that have no magnetic order, and made weak magnets' moments several times too large. Its competing phases and elements may have used any of our builds. Put on one zero, their energies agreed within 0.13 meV per atom in nine of ten, but about one magnetic run in fifty ended in another state."}, "notes": ["The moments are spins alone, and a site's is that within a sphere whose radius is about 0.4 of its atom's shortest bond.", "A label such as Y1 counts that element's sites, in the structure's order.", "r²SCAN can give a metal moments that are too large, or that the real one lacks, and can choose the wrong order."], "caution": "Some of these results are doubtful; see the notes after them.", "structure": {"cell": {"a": 3.811, "c": 9.677}, "sites": [["Sr", "1a", 0, 0, 0], ["Y", "1a", 0, 0, 0.4452], ["Y", "1b", 0.5, 0.5, 0.6841], ["Mg", "1b", 0.5, 0.5, 0.2486]], "relaxed_in": "r²SCAN", "starting_structure": "a calculated one from the Alexandria database"}, "values": {"magnetic_order": "antiferromagnetic", "kind_of_order_is_decided_in_this_method": false, "net_moment_μB_per_formula_unit": 0.0, "site_moments_μB": {"Y1": [0.26, -0.26], "Y2": [0.41, -0.41]}, "list_of_orders": [{"order": "the ground state's order (spins opposed in none of the Y2–Y2 pairs at 3.83 Å and all of the Y1–Y2 pairs at 7.81 Å)", "energy_meV_per_magnetic_atom": -2.0}, {"order": "parallel spins", "energy_meV_per_magnetic_atom": 0}, {"order": "spins opposed in all of the Y2–Y2 pairs at 3.83 Å (0.2 μB on only 1/4 of the Y)", "energy_meV_per_magnetic_atom": 12.7}]}, "ground_state": {"method": "r²SCAN", "program": "dft", "energy_above_hull_meV_per_atom": 99}, "notes_on_the_results": {"notes": ["By their coarse meshes of k-points, the list's energies can be several meV off.", "The magnetic order is undecided, since the lowest states are too close to rank with confidence. One of them has a net moment of 1.4 μB per formula unit, and the values are for another. Spins are parallel out to 7.62 Å, and opposed in all of the Y1–Y2 pairs at 7.84 Å and in none at 8.41 Å. The spins form (001) layers 2.3 to 7.4 Å apart, two up and two down.", "This is the lowest state found from 11 collinear starts. The list's distances and energies, per Y, are from rougher runs with fewer k-points, on the structure relaxed from parallel spins. With the two compared states relaxed and with the full k-points, this state lies 1.4 meV per Y below parallel spins. The list leaves out the state without moments, which lies at +32."]}}